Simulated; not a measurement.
{"material": "Hf₃Rh₅ on BeTe(001)", "family": "metallic compounds on III–V and II–VI semiconductors", "design": {"semiconductor": "BeTe", "face": "(001)", "contact": "Hf3Rh5"}, "name": "Hf₃Rh₅ on BeTe(001)", "semiconductor": "BeTe", "semiconductor_face": "(001)", "contact": "Hf3Rh5", "contact_structure": "relaxed from COD 1523697", "contact_space_group": "Pbam", "spin": "none, so any magnetic order is left out", "terminating_element": null, "segregated_element": null, "method": "Periodic cells of alternating semiconductor and contact, each with two interfaces and its own orientation of the contact, which takes the strain. The learned potential PET-MAD chose each cell's endings and arrangement. Our DFT code then relaxed all but the semiconductor's middle in r²SCAN (PAW, 480 eV). A barrier joins r²SCAN's Fermi level to the bulk's HSE06 band edges through the electrostatic potential in that middle, with spin–orbit coupling in the valence edge. It and the interface energy are means of the cell's two interfaces. The interface energy is against the bulk semiconductor and the strained contact, whose strain energy is the learned potential's, at the chemical potentials given, which are in the middle of any range that is left free, and against the pure element for any added atoms. That with no reservoir has each cell at the potentials that favour it least, of those that the two crystals allow. A relaxation has settled once its forces are under 0.12 eV/Å and the next step promises under 0.03 eV, or once they are under 0.35 eV/Å and two steps have gained under 0.03 eV.", "check_against_measurements": {"summary": "This method failed its comparison with measurements on such contacts. Against 47 published barriers of cleanly laid contacts on III–V crystals, nearly all pure metals and two on an antimony-covered face, it was 0.30 eV off (root mean square), and 0.19 eV too low on average. The difference between two contacts on one crystal was 0.22 eV off, which is worse than the 0.17 eV of predicting none, though the difference between two semiconductors under one metal did beat that. These compounds, the ordered alloys and interface energies are unchecked. So these values are this method's, and aren't known to be a real contact's.", "properties": {}}, "notes": ["every interface is clean and at 0 K; the search lets the outer 3 to 4 Å of each crystal mix, which for a reactive metal can take up most or all of the contact, as that may be only 11 Å thick", "the search is short and can miss the lowest arrangement, and the barriers have no image lowering or band bending", "the k-mesh is shifted to leave out the zone's centre, so states at a band's very edge aren't sampled; a negative barrier means that the Fermi level lies in the band, and its size is rough", "VASP supplied the band edges' small steps from the k-mesh to the true extrema, and the spin–orbit shift", "the comparison with measurements above has no II–VI crystal; in a separate one, electron barriers on ZnS, ZnTe and CdTe were nearly 0.4 eV too low"], "caution": "Some of these results are doubtful; see the notes after them.", "electron_barrier_eV": 2.31, "hole_barrier_eV": 0.09, "hse06_band_gap_eV": 2.41, "interface_energy_J_per_m2": 1.08, "interface_energy_with_no_reservoir_J_per_m2": 1.8, "values_are": "means over the cells", "cells_without_a_result": 0, "barrier_standard_error_eV": 0.13, "barrier_standard_error_is": "from the difference between a cell's two interfaces", "chemical_potentials_against_the_elements_eV": {"Be": -0.47, "Te": -0.47, "Hf": -1.26, "Rh": -0.76}, "cells": [{"contact_face": "(010)", "contact_strains_percent": [1.5, -0.5], "area_angstrom2": 96.1, "formula": "Be48Hf32Rh48Te54", "electron_barrier_eV": 2.3, "hole_barrier_eV": 0.11, "interface_energy_J_per_m2": 1.14, "rough_electron_barriers_at_the_semiconductors_upper_and_lower_faces_from_the_field_in_its_middle_eV": [2.06, 2.54], "k_mesh": [6, 2, 1], "largest_force_eV_per_angstrom": 0.11, "relaxation_settled": true, "thickest_mixed_layer_angstrom": 0.0, "contact_atoms": 80, "contact_atoms_over_3.6_angstrom_from_the_semiconductors": 53, "structure_from_the_learned_potential": {"lattice_angstrom": [[4.002, 4.002, 0.0], [-12.007, 12.007, 0.0], [-4.591, 6.419, 39.137]], "species": ["Rh", "Rh", "Rh", "Rh", "Rh", "Rh", "Rh", "Rh", "Hf", "Hf", "Hf", "Hf", "Rh", "Rh", "Rh", "Rh", "Rh", "Rh", "Rh", "Rh", "Hf", "Hf", "Hf", "Hf", "Be", "Be", "Te", "Te", "Te", "Te", "Te", "Te", "Be", "Be", "Be", "Be", "Te", "Te", "Te", "Te", "Te", "Te", "Be", "Be", "Be", "Be", "Be", "Be", "Te", "Te", "Te", "Te", "Te", "Te", "Be", "Be", "Be", "Be", "Be", "Be", "Te", "Te", "Te", "Te", "Te", "Te", "Be", "Be", "Be", "Be", "Be", "Be", "Te", "Te", "Te", "Te", "Te", "Te", "Be", "Be", "Be", "Be", "Be", "Be", "Te", "Te", "Te", "Te", "Te", "Te", "Be", "Be", "Be", "Be", "Be", "Be", "Te", "Te", "Te", "Te", "Te", "Te", "Be", "Be", "Be", "Be", "Be", "Be", "Te", "Te", "Te", "Te", "Te", "Te", "Be", "Be", "Be", "Be", "Be", "Te", "Te", "Te", "Te", "Te", "Te", "Be", "Hf", "Hf", "Hf", "Hf", "Rh", "Rh", "Rh", "Rh", "Rh", "Hf", "Rh", "Hf", "Rh", "Rh", "Hf", "Hf", "Rh", "Rh", "Rh", "Rh", "Hf", "Hf", "Hf", "Hf", "Rh", "Rh", "Rh", "Rh", "Rh", "Rh", "Rh", "Rh", "Hf", "Hf", "Hf", "Hf", "Rh", "Rh", "Rh", "Rh", "Hf", "Hf", "Hf", "Hf", "Rh", "Rh", "Rh", "Rh", "Rh", "Rh", "Rh", "Rh", "Hf", "Hf", "Hf", "Hf"], "cartesian_positions_angstrom": [[-6.123, 6.886, -16.316], [-3.157, 3.814, -16.282], [-9.206, 9.858, -16.336], [-0.181, 0.827, -16.342], [-7.215, 11.865, -16.152], [1.828, 2.822, -16.14], [-4.14, 8.855, -15.976], [-1.162, 5.822, -15.985], [-7.678, 14.36, -15.199], [-4.775, 11.364, -15.114], [-1.693, 8.282, -15.042], [1.342, 5.276, -15.1], [-9.761, 12.29, -14.79], [-0.685, 3.188, -14.724], [-3.753, 6.207, -14.585], [-6.846, 9.318, -14.675], [-2.792, 10.432, -13.744], [0.483, 7.264, -13.574], [-9.547, 9.56, -13.565], [3.55, 4.476, -13.56], [-7.616, 11.563, -13.516], [-1.602, 5.251, -13.414], [-4.732, 8.366, -13.43], [1.525, 2.437, -13.494], [-1.602, 2.32, -12.785], [-7.806, 8.234, -12.665], [-7.771, 14.246, -12.141], [-3.96, 6.055, -11.63], [-3.939, 10.144, -11.323], [0.115, 5.979, -11.249], [-8.153, 10.063, -11.165], [0.056, 1.78, -11.13], [-2.036, 6.083, -10.01], [-6.01, 6.028, -9.847], [2.05, 5.965, -9.689], [-9.717, 10.014, -9.307], [-5.975, 8.035, -8.56], [-1.989, 4.085, -8.53], [-2.004, 8.003, -8.53], [-6.041, 11.878, -8.494], [-10.004, 12.133, -8.447], [2.002, 3.934, -8.493], [-3.984, 11.969, -7.142], [-4.061, 7.996, -7.109], [-12.009, 12.006, -7.077], [-8.002, 12.012, -7.046], [0.054, 4.036, -7.084], [-4.0, 4.019, -7.096], [-7.997, 9.973, -5.649], [-8.005, 14.017, -5.625], [-3.998, 6.003, -5.662], [-3.997, 9.986, -5.66], [-0.013, 2.023, -5.649], [-0.0, 6.031, -5.659], [-2.001, 10.006, -4.245], [-6.004, 10.006, -4.245], [2.001, 6.004, -4.245], [-2.001, 6.004, -4.245], [-6.004, 14.008, -4.245], [2.001, 2.001, -4.245], [-6.004, 8.005, -2.83], [-6.004, 12.007, -2.83], [-2.001, 4.002, -2.83], [-2.001, 8.005, -2.83], [-10.006, 12.007, -2.83], [2.001, 4.002, -2.83], [0.0, 8.005, -1.415], [-4.002, 8.005, -1.415], [4.002, 4.002, -1.415], [0.0, 4.002, -1.415], [-4.002, 12.007, -1.415], [-8.005, 12.007, -1.415], [-4.002, 6.004, 0.0], [-4.002, 10.006, 0.0], [0.0, 2.001, 0.0], [0.0, 6.004, 0.0], [-8.005, 10.006, 0.0], [-8.005, 14.008, 0.0], [2.001, 6.004, 1.415], [-2.001, 6.004, 1.415], [-6.004, 14.008, 1.415], [2.001, 2.001, 1.415], [-2.001, 10.006, 1.415], [-6.004, 10.006, 1.415], [-2.001, 4.002, 2.83], [-2.001, 8.005, 2.83], [-10.006, 12.007, 2.83], [2.001, 4.002, 2.83], [-6.004, 8.005, 2.83], [-6.004, 12.007, 2.83], [4.002, 4.002, 4.245], [0.0, 4.002, 4.245], [-4.002, 12.007, 4.245], [-8.005, 12.007, 4.245], [0.0, 8.005, 4.245], [-4.002, 8.005, 4.245], [0.003, 2.007, 5.66], [-0.012, 6.0, 5.662], [-8.006, 10.003, 5.651], [-8.006, 13.996, 5.654], [-3.997, 6.016, 5.656], [-4.002, 9.999, 5.661], [-6.012, 9.998, 7.056], [-6.011, 14.005, 7.054], [-5.987, 5.995, 7.059], [2.004, 2.068, 7.101], [-2.01, 2.018, 7.117], [-2.007, 5.934, 7.113], [-5.986, 11.99, 8.482], [1.946, 4.028, 8.5], [-10.001, 11.973, 8.484], [-6.051, 8.005, 8.489], [-1.959, 8.013, 8.502], [-1.987, 3.995, 8.553], [-4.0, 8.069, 9.759], [3.926, 4.038, 9.78], [-7.983, 11.977, 9.832], [-4.039, 12.0, 9.956], [-3.933, 4.078, 9.917], [-0.034, 2.172, 11.032], [-3.939, 6.201, 11.238], [-8.109, 13.92, 11.31], [-3.987, 9.912, 11.336], [-7.996, 10.002, 11.375], [-0.102, 6.06, 11.742], [-10.418, 13.582, 12.697], [-10.159, 10.624, 13.367], [-1.535, 1.764, 13.379], [-7.345, 7.836, 13.335], [-4.21, 4.459, 13.375], [-2.368, 6.528, 13.517], [-5.571, 9.72, 13.54], [-8.471, 12.662, 13.734], [0.568, 3.526, 13.72], [-11.263, 12.726, 14.698], [-3.303, 8.761, 14.535], [-5.292, 6.773, 14.641], [-9.185, 14.841, 14.864], [-8.22, 9.819, 14.926], [-2.248, 3.757, 14.95], [-6.223, 11.81, 14.907], [-0.294, 5.704, 14.931], [-3.916, 11.009, 15.859], [-1.098, 8.049, 15.849], [-6.939, 14.076, 15.992], [2.037, 5.04, 15.997], [-0.042, 2.844, 16.421], [-3.18, 5.96, 16.336], [-9.124, 11.984, 16.447], [-6.037, 8.886, 16.358], [-0.713, 5.302, 17.41], [-3.599, 8.444, 17.282], [-6.636, 11.377, 17.416], [-9.571, 14.432, 17.462], [-2.706, 3.315, 17.647], [-5.613, 6.411, 17.523], [-8.631, 9.388, 17.643], [-11.579, 12.418, 17.631], [1.945, 4.885, 18.688], [-1.125, 7.946, 18.59], [-4.092, 10.938, 18.608], [-7.093, 13.927, 18.701], [0.068, 3.014, 19.095], [-2.993, 6.06, 19.006], [-5.97, 9.061, 19.033], [-8.965, 12.059, 19.113], [-2.18, 3.84, 20.171], [-5.21, 6.832, 20.16], [-8.188, 9.826, 20.231], [-11.191, 12.798, 20.276], [-0.178, 5.847, 20.152], [-3.214, 8.83, 20.164], [-6.183, 11.823, 20.242], [-9.203, 14.787, 20.326], [-1.424, 1.614, 21.372], [-4.42, 4.61, 21.293], [-7.413, 7.597, 21.362], [-10.394, 10.583, 21.448], [0.695, 3.746, 21.807], [-2.299, 6.74, 21.735], [-5.288, 9.721, 21.766], [-8.26, 12.703, 21.898]]}, "structure_relaxed_in_r2scan": {"lattice_angstrom": [[4.002, 4.002, 0.0], [-12.007, 12.007, 0.0], [-4.628, 6.341, 39.135]], "species": ["Rh", "Rh", "Rh", "Rh", "Rh", "Rh", "Rh", "Rh", "Hf", "Hf", "Hf", "Hf", "Rh", "Rh", "Rh", "Rh", "Rh", "Rh", "Rh", "Rh", "Hf", "Hf", "Hf", "Hf", "Be", "Be", "Te", "Te", "Te", "Te", "Te", "Te", "Be", "Be", "Be", "Be", "Te", "Te", "Te", "Te", "Te", "Te", "Be", "Be", "Be", "Be", "Be", "Be", "Te", "Te", "Te", "Te", "Te", "Te", "Be", "Be", "Be", "Be", "Be", "Be", "Te", "Te", "Te", "Te", "Te", "Te", "Be", "Be", "Be", "Be", "Be", "Be", "Te", "Te", "Te", "Te", "Te", "Te", "Be", "Be", "Be", "Be", "Be", "Be", "Te", "Te", "Te", "Te", "Te", "Te", "Be", "Be", "Be", "Be", "Be", "Be", "Te", "Te", "Te", "Te", "Te", "Te", "Be", "Be", "Be", "Be", "Be", "Be", "Te", "Te", "Te", "Te", "Te", "Te", "Be", "Be", "Be", "Be", "Be", "Te", "Te", "Te", "Te", "Te", "Te", "Be", "Hf", "Hf", "Hf", "Hf", "Rh", "Rh", "Rh", "Rh", "Rh", "Hf", "Rh", "Hf", "Rh", "Rh", "Hf", "Hf", "Rh", "Rh", "Rh", "Rh", "Hf", "Hf", "Hf", "Hf", "Rh", "Rh", "Rh", "Rh", "Rh", "Rh", "Rh", "Rh", "Hf", "Hf", "Hf", "Hf", "Rh", "Rh", "Rh", "Rh", "Hf", "Hf", "Hf", "Hf", "Rh", "Rh", "Rh", "Rh", "Rh", "Rh", "Rh", "Rh", "Hf", "Hf", "Hf", "Hf"], "cartesian_positions_angstrom": [[-6.133, 6.898, -16.311], [-3.161, 3.864, -16.278], [-9.161, 9.892, -16.33], [-0.164, 0.899, -16.35], [-7.184, 11.897, -16.133], [1.836, 2.868, -16.119], [-4.162, 8.862, -15.996], [-1.172, 5.866, -15.998], [-7.686, 14.381, -15.198], [-4.743, 11.371, -15.105], [-1.697, 8.327, -15.014], [1.327, 5.319, -15.092], [-9.761, 12.329, -14.779], [-0.695, 3.22, -14.75], [-3.784, 6.251, -14.612], [-6.834, 9.328, -14.702], [-2.786, 10.434, -13.714], [0.451, 7.273, -13.568], [-9.503, 9.585, -13.556], [3.557, 4.54, -13.569], [-7.61, 11.552, -13.529], [-1.641, 5.253, -13.432], [-4.762, 8.366, -13.404], [1.479, 2.499, -13.456], [-1.588, 2.399, -12.783], [-7.756, 8.233, -12.659], [-7.758, 14.278, -12.192], [-3.982, 6.068, -11.623], [-3.934, 10.134, -11.32], [0.098, 5.939, -11.274], [-8.113, 10.051, -11.168], [0.027, 1.762, -11.116], [-2.025, 6.081, -10.005], [-6.002, 6.02, -9.848], [2.006, 5.956, -9.69], [-9.719, 10.007, -9.352], [-5.976, 8.02, -8.542], [-2.002, 4.073, -8.531], [-2.013, 8.004, -8.529], [-6.059, 11.897, -8.485], [-10.019, 12.102, -8.43], [1.983, 3.921, -8.48], [-3.989, 11.971, -7.126], [-4.055, 7.997, -7.092], [-12.026, 12.001, -7.062], [-8.015, 12.009, -7.033], [0.031, 4.022, -7.073], [-4.006, 4.012, -7.091], [-8.0, 9.975, -5.653], [-8.009, 14.011, -5.628], [-4.002, 5.999, -5.666], [-3.999, 9.992, -5.664], [-0.017, 2.016, -5.651], [-0.001, 6.022, -5.664], [-2.001, 10.006, -4.245], [-6.004, 10.006, -4.245], [2.001, 6.004, -4.245], [-2.001, 6.004, -4.245], [-6.004, 14.008, -4.245], [2.001, 2.001, -4.245], [-6.004, 8.005, -2.83], [-6.004, 12.007, -2.83], [-2.001, 4.002, -2.83], [-2.001, 8.005, -2.83], [-10.006, 12.007, -2.83], [2.001, 4.002, -2.83], [0.0, 8.005, -1.415], [-4.002, 8.005, -1.415], [4.002, 4.002, -1.415], [0.0, 4.002, -1.415], [-4.002, 12.007, -1.415], [-8.005, 12.007, -1.415], [-4.002, 6.004, 0.0], [-4.002, 10.006, 0.0], [0.0, 2.001, 0.0], [0.0, 6.004, 0.0], [-8.005, 10.006, 0.0], [-8.005, 14.008, 0.0], [2.001, 6.004, 1.415], [-2.001, 6.004, 1.415], [-6.004, 14.008, 1.415], [2.001, 2.001, 1.415], [-2.001, 10.006, 1.415], [-6.004, 10.006, 1.415], [-2.001, 4.002, 2.83], [-2.001, 8.005, 2.83], [-10.006, 12.007, 2.83], [2.001, 4.002, 2.83], [-6.004, 8.005, 2.83], [-6.004, 12.007, 2.83], [4.002, 4.002, 4.245], [0.0, 4.002, 4.245], [-4.002, 12.007, 4.245], [-8.005, 12.007, 4.245], [0.0, 8.005, 4.245], [-4.002, 8.005, 4.245], [0.01, 2.015, 5.668], [0.0, 6.002, 5.669], [-7.994, 10.012, 5.656], [-8.0, 14.005, 5.662], [-3.982, 6.018, 5.662], [-3.984, 10.008, 5.666], [-5.992, 10.026, 7.04], [-5.998, 14.037, 7.043], [-5.966, 6.01, 7.052], [2.014, 2.095, 7.094], [-1.996, 2.029, 7.102], [-1.992, 5.946, 7.103], [-5.962, 12.027, 8.466], [1.974, 4.059, 8.514], [-9.99, 12.008, 8.491], [-6.001, 8.038, 8.475], [-1.946, 8.031, 8.498], [-1.973, 3.999, 8.545], [-3.968, 8.114, 9.77], [3.96, 4.073, 9.801], [-7.954, 12.003, 9.81], [-3.99, 12.049, 9.892], [-3.926, 4.099, 9.889], [-0.019, 2.243, 11.056], [-3.988, 6.203, 11.219], [-8.076, 13.936, 11.306], [-3.973, 10.02, 11.358], [-8.011, 10.05, 11.313], [-0.168, 6.109, 11.795], [-10.414, 13.547, 12.723], [-10.12, 10.63, 13.336], [-1.505, 1.72, 13.366], [-6.986, 7.787, 13.44], [-4.404, 4.537, 13.412], [-2.474, 6.472, 13.515], [-5.958, 10.024, 13.1], [-8.438, 12.665, 13.721], [0.58, 3.517, 13.697], [-11.248, 12.743, 14.755], [-3.569, 8.642, 14.403], [-5.267, 6.614, 14.869], [-9.169, 14.838, 14.869], [-8.181, 9.804, 14.866], [-2.312, 3.706, 14.891], [-6.13, 11.804, 14.919], [-0.317, 5.703, 14.906], [-3.878, 10.906, 15.865], [-1.22, 7.977, 15.874], [-6.916, 14.062, 15.979], [2.002, 5.028, 15.989], [-0.079, 2.868, 16.402], [-3.146, 5.87, 16.386], [-9.083, 11.962, 16.419], [-6.082, 8.888, 16.417], [-0.675, 5.322, 17.42], [-3.636, 8.401, 17.3], [-6.617, 11.378, 17.414], [-9.6, 14.392, 17.43], [-2.68, 3.325, 17.633], [-5.634, 6.353, 17.586], [-8.619, 9.384, 17.612], [-11.601, 12.387, 17.613], [1.944, 4.887, 18.678], [-1.119, 7.907, 18.625], [-4.098, 10.922, 18.63], [-7.082, 13.932, 18.685], [0.052, 3.01, 19.058], [-2.999, 6.031, 19.016], [-5.994, 9.041, 19.036], [-8.96, 12.038, 19.08], [-2.195, 3.798, 20.202], [-5.233, 6.792, 20.192], [-8.223, 9.799, 20.252], [-11.185, 12.797, 20.255], [-0.191, 5.8, 20.182], [-3.247, 8.784, 20.189], [-6.205, 11.817, 20.235], [-9.183, 14.799, 20.269], [-1.43, 1.562, 21.381], [-4.441, 4.568, 21.32], [-7.448, 7.56, 21.381], [-10.449, 10.557, 21.458], [0.7, 3.698, 21.783], [-2.314, 6.69, 21.744], [-5.33, 9.707, 21.742], [-8.304, 12.673, 21.853]]}}, {"contact_face": "(010)", "contact_strains_percent": [6.6, -5.2], "area_angstrom2": 96.1, "formula": "Be47Hf37Rh52Te54", "electron_barrier_eV": 2.33, "hole_barrier_eV": 0.08, "interface_energy_J_per_m2": 1.02, "rough_electron_barriers_at_the_semiconductors_upper_and_lower_faces_from_the_field_in_its_middle_eV": [2.44, 2.21], "k_mesh": [4, 4, 1], "largest_force_eV_per_angstrom": 0.058, "relaxation_settled": true, "thickest_mixed_layer_angstrom": 0.8, "contact_atoms": 89, "contact_atoms_over_3.6_angstrom_from_the_semiconductors": 64, "structure_from_the_learned_potential": {"lattice_angstrom": [[4.002, 8.005, 0.0], [-8.005, 8.005, 0.0], [1.966, -3.251, 40.667]], "species": ["Hf", "Hf", "Hf", "Hf", "Rh", "Rh", "Rh", "Rh", "Rh", "Hf", "Rh", "Rh", "Hf", "Rh", "Hf", "Hf", "Rh", "Rh", "Rh", "Hf", "Hf", "Hf", "Hf", "Rh", "Be", "Te", "Te", "Te", "Te", "Te", "Te", "Be", "Be", "Be", "Be", "Be", "Te", "Te", "Te", "Te", "Te", "Te", "Be", "Be", "Be", "Be", "Be", "Be", "Te", "Te", "Te", "Te", "Te", "Te", "Be", "Be", "Be", "Be", "Be", "Be", "Te", "Te", "Te", "Te", "Te", "Te", "Be", "Be", "Be", "Be", "Be", "Be", "Te", "Te", "Te", "Te", "Te", "Te", "Be", "Be", "Be", "Be", "Be", "Be", "Te", "Te", "Te", "Te", "Te", "Te", "Be", "Be", "Be", "Be", "Be", "Be", "Te", "Te", "Te", "Te", "Te", "Te", "Be", "Be", "Be", "Be", "Be", "Be", "Te", "Te", "Te", "Te", "Te", "Te", "Be", "Be", "Be", "Be", "Te", "Te", "Te", "Te", "Te", "Hf", "Te", "Be", "Hf", "Hf", "Hf", "Hf", "Rh", "Rh", "Rh", "Rh", "Rh", "Rh", "Hf", "Hf", "Rh", "Hf", "Rh", "Hf", "Rh", "Rh", "Rh", "Rh", "Hf", "Hf", "Hf", "Hf", "Rh", "Rh", "Rh", "Rh", "Rh", "Rh", "Rh", "Rh", "Hf", "Hf", "Hf", "Hf", "Rh", "Rh", "Rh", "Rh", "Hf", "Hf", "Hf", "Hf", "Rh", "Rh", "Rh", "Rh", "Rh", "Rh", "Rh", "Rh", "Hf", "Hf", "Hf", "Hf", "Rh", "Rh", "Rh", "Rh", "Rh", "Rh", "Rh", "Rh"], "cartesian_positions_angstrom": [[-4.265, 11.993, -16.544], [0.725, 9.956, -16.429], [-1.315, 5.904, -16.443], [-6.313, 7.866, -16.375], [1.089, 4.867, -16.033], [-1.754, 11.166, -16.049], [-3.871, 7.023, -15.941], [-0.839, 0.99, -15.898], [-4.355, 9.792, -15.168], [-1.958, 8.651, -15.029], [0.516, 7.588, -14.922], [-1.448, 3.584, -14.925], [2.922, 6.563, -14.899], [-2.461, 13.626, -14.831], [1.089, 2.409, -14.714], [-3.933, 4.707, -14.596], [-5.185, 12.227, -13.793], [-0.337, 10.257, -13.793], [-2.057, 6.393, -13.671], [0.257, 5.146, -13.536], [-2.752, 11.315, -13.493], [2.134, 9.425, -13.406], [-4.654, 8.044, -13.408], [-7.326, 8.013, -13.418], [-2.304, 14.063, -12.603], [-4.583, 13.989, -11.825], [-3.984, 5.833, -11.648], [0.305, 2.13, -11.559], [0.084, 9.909, -11.246], [-3.882, 9.879, -11.214], [-0.282, 6.276, -11.076], [-1.858, 2.023, -10.013], [1.861, 6.077, -9.856], [-5.9, 9.989, -9.78], [-2.21, 5.985, -9.738], [-1.931, 9.943, -9.72], [-6.004, 7.947, -8.571], [-1.976, 12.045, -8.587], [2.071, 8.066, -8.51], [-2.003, 3.945, -8.485], [-5.982, 12.06, -8.514], [-2.078, 7.96, -8.357], [-0.081, 11.96, -7.102], [-3.91, 12.014, -7.114], [-7.906, 8.028, -7.096], [0.014, 8.005, -7.071], [0.022, 4.005, -7.076], [-4.126, 8.033, -7.032], [0.005, 2.011, -5.658], [0.015, 6.001, -5.664], [-0.001, 9.99, -5.651], [-4.012, 5.979, -5.662], [-4.015, 10.034, -5.642], [-3.993, 14.02, -5.671], [-2.001, 14.008, -4.245], [-6.004, 10.006, -4.245], [2.001, 6.004, -4.245], [-2.001, 2.001, -4.245], [-2.001, 6.004, -4.245], [-2.001, 10.006, -4.245], [-6.004, 8.005, -2.83], [-6.004, 12.007, -2.83], [2.001, 8.005, -2.83], [-2.001, 4.002, -2.83], [-2.001, 8.005, -2.83], [-2.001, 12.007, -2.83], [-4.002, 4.002, -1.415], [-4.002, 8.005, -1.415], [-4.002, 12.007, -1.415], [0.0, 0.0, -1.415], [0.0, 4.002, -1.415], [0.0, 8.005, -1.415], [-4.002, 6.004, 0.0], [-4.002, 10.006, 0.0], [-4.002, 14.008, 0.0], [0.0, 2.001, 0.0], [0.0, 6.004, 0.0], [0.0, 10.006, 0.0], [-2.001, 2.001, 1.415], [-2.001, 6.004, 1.415], [-2.001, 10.006, 1.415], [-6.004, 6.004, 1.415], [-6.004, 10.006, 1.415], [2.001, 6.004, 1.415], [-2.001, 4.002, 2.83], [-2.001, 8.005, 2.83], [-2.001, 12.007, 2.83], [-6.004, 8.005, 2.83], [-6.004, 12.007, 2.83], [2.001, 8.005, 2.83], [0.0, 0.0, 4.245], [0.0, 4.002, 4.245], [0.0, 8.005, 4.245], [-4.002, 4.002, 4.245], [-4.002, 8.005, 4.245], [-4.002, 12.007, 4.245], [-0.002, 1.994, 5.651], [-0.015, 6.01, 5.642], [0.008, 9.999, 5.656], [-4.004, 6.008, 5.655], [-3.998, 10.01, 5.665], [-4.006, 13.999, 5.654], [-1.998, 13.927, 7.077], [-6.02, 10.082, 7.078], [1.976, 5.989, 7.084], [-2.007, 6.134, 7.087], [2.006, 9.884, 7.085], [-1.979, 9.997, 7.107], [-6.036, 7.994, 8.456], [-1.948, 4.014, 8.423], [-5.912, 12.019, 8.519], [1.874, 7.919, 8.526], [-2.066, 11.986, 8.55], [-1.943, 8.073, 8.575], [-4.007, 4.415, 9.454], [-4.098, 15.821, 9.727], [-4.009, 8.196, 9.759], [0.087, 3.822, 9.678], [-0.263, 1.84, 11.069], [-3.867, 6.16, 11.168], [-3.946, 13.81, 11.312], [-4.112, 10.048, 11.472], [0.109, 5.563, 11.895], [-6.254, 8.008, 12.227], [0.122, 10.141, 12.439], [-2.039, 5.972, 12.945], [2.372, 6.392, 13.608], [-2.677, 8.659, 13.575], [-4.624, 4.792, 13.596], [0.491, 2.824, 13.629], [-0.183, 7.671, 13.833], [-2.967, 13.949, 13.89], [-5.231, 9.638, 14.006], [-2.162, 3.831, 14.016], [0.231, 0.448, 14.863], [-0.975, 10.354, 14.908], [-3.435, 11.49, 14.859], [1.752, 9.362, 14.934], [-2.716, 6.474, 15.069], [-0.271, 5.382, 15.192], [2.169, 4.377, 15.25], [-5.178, 7.357, 15.383], [-1.597, 12.852, 16.153], [-3.324, 9.155, 16.128], [1.584, 7.057, 16.149], [-0.486, 2.946, 16.194], [-3.996, 14.168, 16.602], [-3.062, 4.113, 16.568], [-6.038, 10.072, 16.682], [-0.932, 8.155, 16.616], [-3.929, 11.612, 17.509], [-5.999, 7.611, 17.812], [1.123, 9.641, 17.518], [-0.977, 5.63, 17.643], [1.557, 4.61, 17.984], [-0.46, 0.602, 17.774], [-1.379, 10.621, 17.845], [-3.522, 6.621, 17.777], [-0.498, 3.106, 18.893], [1.576, 7.122, 18.886], [-3.418, 9.134, 18.841], [-1.513, 13.111, 18.904], [-5.803, 10.111, 19.337], [-4.003, 13.894, 19.258], [-0.784, 8.115, 19.285], [-3.009, 3.918, 19.225], [-5.786, 12.442, 20.628], [-7.577, 8.325, 20.263], [-0.776, 10.446, 20.553], [-2.599, 6.346, 20.227], [-0.192, 5.384, 20.396], [1.826, 9.398, 20.43], [-3.287, 11.38, 20.414], [-5.068, 7.401, 20.46], [0.418, 2.643, 21.54], [2.651, 6.878, 21.604], [-2.551, 8.687, 21.497], [-4.374, 4.855, 21.594], [-4.94, 9.658, 21.977], [-2.849, 13.653, 21.969], [0.142, 7.669, 21.931], [-1.923, 3.661, 21.974], [-4.841, 12.161, 23.048], [-6.953, 8.13, 22.926], [0.125, 10.184, 23.016], [-1.901, 6.172, 22.825], [0.617, 5.167, 23.157], [2.582, 9.204, 23.368], [-2.376, 11.194, 23.208], [-4.438, 7.109, 23.336]]}, "structure_relaxed_in_r2scan": {"lattice_angstrom": [[4.002, 8.005, 0.0], [-8.005, 8.005, 0.0], [1.876, -3.316, 40.673]], "species": ["Hf", "Hf", "Hf", "Hf", "Rh", "Rh", "Rh", "Rh", "Rh", "Hf", "Rh", "Rh", "Hf", "Rh", "Hf", "Hf", "Rh", "Rh", "Rh", "Hf", "Hf", "Hf", "Hf", "Rh", "Be", "Te", "Te", "Te", "Te", "Te", "Te", "Be", "Be", "Be", "Be", "Be", "Te", "Te", "Te", "Te", "Te", "Te", "Be", "Be", "Be", "Be", "Be", "Be", "Te", "Te", "Te", "Te", "Te", "Te", "Be", "Be", "Be", "Be", "Be", "Be", "Te", "Te", "Te", "Te", "Te", "Te", "Be", "Be", "Be", "Be", "Be", "Be", "Te", "Te", "Te", "Te", "Te", "Te", "Be", "Be", "Be", "Be", "Be", "Be", "Te", "Te", "Te", "Te", "Te", "Te", "Be", "Be", "Be", "Be", "Be", "Be", "Te", "Te", "Te", "Te", "Te", "Te", "Be", "Be", "Be", "Be", "Be", "Be", "Te", "Te", "Te", "Te", "Te", "Te", "Be", "Be", "Be", "Be", "Te", "Te", "Te", "Te", "Te", "Hf", "Te", "Be", "Hf", "Hf", "Hf", "Hf", "Rh", "Rh", "Rh", "Rh", "Rh", "Rh", "Hf", "Hf", "Rh", "Hf", "Rh", "Hf", "Rh", "Rh", "Rh", "Rh", "Hf", "Hf", "Hf", "Hf", "Rh", "Rh", "Rh", "Rh", "Rh", "Rh", "Rh", "Rh", "Hf", "Hf", "Hf", "Hf", "Rh", "Rh", "Rh", "Rh", "Hf", "Hf", "Hf", "Hf", "Rh", "Rh", "Rh", "Rh", "Rh", "Rh", "Rh", "Rh", "Hf", "Hf", "Hf", "Hf", "Rh", "Rh", "Rh", "Rh", "Rh", "Rh", "Rh", "Rh"], "cartesian_positions_angstrom": [[-4.3, 12.015, -16.554], [0.68, 9.991, -16.44], [-1.332, 5.961, -16.434], [-6.317, 7.911, -16.398], [1.02, 4.888, -16.044], [-1.8, 11.194, -16.037], [-3.845, 7.131, -15.95], [-0.9, 1.033, -15.92], [-4.391, 9.833, -15.147], [-1.957, 8.702, -14.905], [0.49, 7.635, -14.937], [-1.492, 3.618, -14.944], [2.896, 6.595, -14.921], [-2.472, 13.659, -14.878], [1.076, 2.385, -14.646], [-3.967, 4.781, -14.61], [-5.219, 12.284, -13.842], [-0.349, 10.374, -13.775], [-2.047, 6.455, -13.63], [0.216, 5.123, -13.542], [-2.826, 11.39, -13.439], [2.092, 9.428, -13.405], [-4.711, 8.065, -13.364], [-7.351, 7.992, -13.422], [-2.269, 14.064, -12.633], [-4.509, 13.928, -11.822], [-3.937, 5.845, -11.673], [0.298, 2.108, -11.59], [0.074, 9.83, -11.258], [-3.872, 9.872, -11.192], [-0.244, 6.158, -11.043], [-1.874, 2.013, -9.996], [1.906, 6.057, -9.846], [-5.892, 9.997, -9.774], [-2.163, 5.96, -9.692], [-1.94, 9.917, -9.692], [-6.006, 7.949, -8.574], [-1.973, 12.019, -8.57], [2.077, 8.049, -8.516], [-2.013, 3.923, -8.47], [-5.981, 12.048, -8.502], [-2.064, 7.944, -8.349], [-0.081, 11.948, -7.08], [-3.911, 12.001, -7.099], [-7.905, 8.023, -7.09], [0.027, 7.99, -7.058], [0.018, 3.996, -7.066], [-4.124, 8.022, -7.033], [0.006, 2.003, -5.658], [0.018, 5.992, -5.663], [-0.0, 9.98, -5.648], [-4.015, 5.978, -5.664], [-4.013, 10.022, -5.646], [-3.99, 14.012, -5.678], [-2.001, 14.008, -4.245], [-6.004, 10.006, -4.245], [2.001, 6.004, -4.245], [-2.001, 2.001, -4.245], [-2.001, 6.004, -4.245], [-2.001, 10.006, -4.245], [-6.004, 8.005, -2.83], [-6.004, 12.007, -2.83], [2.001, 8.005, -2.83], [-2.001, 4.002, -2.83], [-2.001, 8.005, -2.83], [-2.001, 12.007, -2.83], [-4.002, 4.002, -1.415], [-4.002, 8.005, -1.415], [-4.002, 12.007, -1.415], [0.0, 0.0, -1.415], [0.0, 4.002, -1.415], [0.0, 8.005, -1.415], [-4.002, 6.004, 0.0], [-4.002, 10.006, 0.0], [-4.002, 14.008, 0.0], [0.0, 2.001, 0.0], [0.0, 6.004, 0.0], [0.0, 10.006, 0.0], [-2.001, 2.001, 1.415], [-2.001, 6.004, 1.415], [-2.001, 10.006, 1.415], [-6.004, 6.004, 1.415], [-6.004, 10.006, 1.415], [2.001, 6.004, 1.415], [-2.001, 4.002, 2.83], [-2.001, 8.005, 2.83], [-2.001, 12.007, 2.83], [-6.004, 8.005, 2.83], [-6.004, 12.007, 2.83], [2.001, 8.005, 2.83], [0.0, 0.0, 4.245], [0.0, 4.002, 4.245], [0.0, 8.005, 4.245], [-4.002, 4.002, 4.245], [-4.002, 8.005, 4.245], [-4.002, 12.007, 4.245], [0.003, 1.994, 5.653], [-0.009, 6.016, 5.65], [0.014, 9.995, 5.658], [-3.997, 6.01, 5.655], [-3.995, 10.008, 5.665], [-4.003, 14.004, 5.657], [-1.992, 13.928, 7.06], [-6.013, 10.077, 7.067], [1.984, 5.992, 7.077], [-2.005, 6.136, 7.073], [2.017, 9.881, 7.074], [-1.975, 9.994, 7.086], [-6.013, 7.992, 8.455], [-1.944, 4.011, 8.419], [-5.909, 12.026, 8.508], [1.904, 7.923, 8.529], [-2.06, 11.976, 8.521], [-1.93, 8.074, 8.568], [-4.005, 4.383, 9.439], [-4.065, 15.824, 9.729], [-3.986, 8.195, 9.748], [0.09, 3.838, 9.655], [-0.229, 1.867, 11.057], [-3.869, 6.121, 11.156], [-3.96, 13.809, 11.285], [-4.045, 10.035, 11.465], [0.132, 5.607, 11.912], [-6.21, 8.009, 12.142], [0.135, 10.174, 12.483], [-2.057, 5.932, 12.91], [2.446, 6.452, 13.611], [-2.594, 8.664, 13.562], [-4.603, 4.78, 13.6], [0.498, 2.785, 13.626], [-0.11, 7.738, 13.835], [-2.944, 13.93, 13.851], [-5.179, 9.651, 13.962], [-2.136, 3.801, 14.007], [0.273, 0.456, 14.914], [-0.899, 10.381, 14.999], [-3.395, 11.497, 14.85], [1.792, 9.362, 14.987], [-2.694, 6.472, 15.033], [-0.252, 5.403, 15.092], [2.206, 4.4, 15.233], [-5.154, 7.367, 15.312], [-1.55, 12.896, 16.185], [-3.314, 9.121, 16.134], [1.585, 7.029, 16.178], [-0.422, 2.999, 16.202], [-3.974, 14.182, 16.606], [-2.998, 4.134, 16.576], [-5.989, 10.098, 16.665], [-0.926, 8.133, 16.614], [-3.869, 11.628, 17.502], [-5.942, 7.608, 17.746], [1.136, 9.641, 17.522], [-0.884, 5.635, 17.61], [1.622, 4.636, 17.96], [-0.405, 0.637, 17.805], [-1.357, 10.641, 17.868], [-3.443, 6.607, 17.761], [-0.468, 3.131, 18.892], [1.572, 7.147, 18.88], [-3.435, 9.124, 18.828], [-1.479, 13.135, 18.881], [-5.827, 10.071, 19.309], [-3.961, 13.936, 19.247], [-0.824, 8.074, 19.269], [-2.96, 3.938, 19.236], [-5.771, 12.432, 20.556], [-7.616, 8.339, 20.31], [-0.769, 10.431, 20.508], [-2.642, 6.345, 20.262], [-0.203, 5.389, 20.424], [1.819, 9.403, 20.44], [-3.279, 11.384, 20.407], [-5.108, 7.39, 20.457], [0.41, 2.704, 21.578], [2.545, 6.852, 21.603], [-2.593, 8.723, 21.507], [-4.469, 4.831, 21.598], [-4.982, 9.639, 21.982], [-2.943, 13.636, 22.0], [0.058, 7.66, 21.956], [-1.967, 3.655, 22.004], [-5.018, 12.111, 23.03], [-7.086, 8.12, 22.933], [-0.007, 10.158, 22.994], [-2.039, 6.162, 22.859], [0.466, 5.173, 23.237], [2.445, 9.19, 23.384], [-2.509, 11.168, 23.219], [-4.612, 7.077, 23.36]]}}], "notes_on_the_results": {"notes": ["in cells 1 and 2 the two interfaces together are rich in the semiconductor's anions, as the search could choose among a face's endings and add atoms; a real contact with fewer to draw on could have another barrier", "at hole barriers under 0.00 eV the Fermi level is inside r²SCAN's own valence band, whose holes may hold the barrier up", "the search could add or remove atoms at the chemical potentials given, as if from a reservoir, and the interface energy includes what that gained; had the two crystals been their only source, with pure elements left over, the same cells would give 1.80 J/m², or less if those elements reacted in turn"]}, "run_times": ["structure search with the learned potential PET-MAD, 2 runs (182 to 190 atoms): 1,099 to 1,130 s each on 16 vCPUs (AMD EPYC).", "r²SCAN relaxation in our DFT code, 2 runs (182 to 190 atoms): 411 to 444 s each on 16 vCPUs (AMD EPYC).", "r²SCAN single point in our DFT code (182 atoms): 751 s on 60 vCPUs (AMD EPYC).", "r²SCAN single point in our DFT code (190 atoms): 542 s on 60 vCPUs (Intel Xeon)."]}